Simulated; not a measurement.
{"formula": "AgZnScF6", "space_group": "P-31c", "property": "surface energy and band edges", "of": {"face": "(1 0 -1 2)", "termination": "2 F, with 2 F at 0.21 Å and ZnSc at 0.61 Å beneath it as cut"}, "method": {"name": "r²SCAN on a slab, with HSE06 for the band edges that are marked so", "program": "dft", "known_error": "In our tests on ten faces, ionisation energies were on average 0.4 eV off in HSE06 and 0.8 in r²SCAN, and up to 1.1 and 1.7 too low (MgO), and seven faces' affinities 0.3 and 0.4 eV off on average, and up to 0.9 and 1.2; the surface energy is untested."}, "notes": ["The band edges are the crystal's own, and leave out the face's states in the gap.", "The cut breaks 5.3 Ag–F (2.47 Å), 2.7 Sc–F (2.03 Å) and 2.7 Zn–F (2.04 Å) bonds per nm², for the two new faces together.", "The slab is bare and stoichiometric. A learned potential (PET-OMat) chose its cut and starting positions, from which r²SCAN relaxed it, with its middle held. A reconstruction may have been missed.", "The remaining notes are on the crystal's structure and ground state.", "r²SCAN puts Cu's and Ag's filled d levels too high, so such a compound's gap is typically 1 to 2 eV too narrow, and can close."], "structure": {"cell": {"a": 5.444, "c": 10.007}, "sites": [["Ag", "2b", 0, 0, 0], ["Zn", "2c", "1/3", "2/3", 0.25], ["Sc", "2d", "2/3", "1/3", 0.25], ["F", "12i", 0.0014, 0.3727, 0.642]], "relaxed_in": "r²SCAN", "starting_structure": "a calculated one from the Alexandria database", "slab": {"atoms": 90, "thickness_A": 17.2, "surface_cell": {"a": 5.44, "b": 13.75, "gamma": 90.0}}}, "values": {"surface_energy_J_per_m2": 0.45, "ionisation_energy_eV": 6.93, "electron_affinity_eV": 3.76, "ionisation_energy_hse06_eV": 8.05, "electron_affinity_hse06_eV": 3.3, "gap_at_face_eV": 2.95, "filled_surface_states_above_valence_top_eV": 0.23, "tensile_surface_stress_averaged_over_directions_N_per_m": 0.4, "outer_atoms_move_out_from_slab_middle_A": {"F": -0.08}}, "ground_state": {"method": "r²SCAN", "program": "dft", "energy_above_hull_meV_per_atom": 49, "magnetic_order": "none"}, "run_times": {"this_property": ["The learned potential PET-OMat, first guess at the structure, which DFT may not use (18 atoms): 15 s on 4 vCPUs (AMD EPYC).", "The learned potential PET-OMat, screening and relaxations of candidate slabs, 3 runs (at most 128 atoms): from 2.0 min (1 face) to 16 min (13 faces) on 16 vCPUs, summing to 20 min.", "r²SCAN relaxation in a fixed cell, 8 runs (6 k-points, cell with vacuum): from 15 s (54 atoms, 7 steps) to 70 s (90 atoms, 5 steps) on 16 vCPUs, summing to 4.8 min.", "r²SCAN single point, 13 runs: from 9 s (72 atoms, 6 k-points, cell with vacuum) to 93 s (108 atoms, 12 k-points, cell with vacuum) on 16 vCPUs, summing to 7.6 min.", "r²SCAN single point, 2 runs (18 atoms): 16 s (48 k-points) and 18 s (56 k-points) on 4 vCPUs (Intel Xeon).", "r²SCAN single point with band energies, 4 runs (bands at 22 k-points, cell with vacuum): from 71 s to 3.6 min (both of those: 90 atoms, 8 k-points) on 16 vCPUs, summing to 9.8 min.", "r²SCAN single point with band energies (18 atoms, 32 k-points, bands at 1 k-point): 9 s on 4 vCPUs (Intel Xeon).", "HSE06 single point with band energies (18 atoms, 32 k-points, bands at 2 k-points): 25 s on 16 vCPUs (AMD EPYC).", "HSE06 single point, 4 runs (cell with vacuum): from 69 s (54 atoms, 6 k-points) to 4.1 min (72 atoms, 6 k-points) on 16 vCPUs, summing to 11 min.", "Together these used 14 vCPU-hours.", "These runs were for 4 cuts of its faces together."]}}